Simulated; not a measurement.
{"material": "amorphous Si₅₃Y₃₀Al₁₇ oxide", "nominal_atomic_percent": {"Al": 6.15, "O": 63.83, "Si": 19.17, "Y": 10.85}, "how_its_cells_were_made": "The learned potential PET-MAD-S 1.6 cooled 6 melts of about 100 atoms (starting temperature 4000 to 4100 K) at 87 to 91 K/ps, with its pressure corrected to DFT's, to 45% of their starting temperature, and then to 300 K in a few ps. VASP, in r²SCAN+rVV10 without spin, then relaxed each glass's atoms and volume at 0 K. Springs kept the hot anions from pairing. So fast a quench leaves more disorder than a real glass has, and the composition may really crystallise or unmix.", "cell": "Number 1 of 6. One cell's values scatter about the glass's.", "atoms_in_the_cell": {"Al": 6, "O": 62, "Si": 19, "Y": 10}, "structure": {"method": "A learned potential's quench, last relaxed in r²SCAN+rVV10 by our DFT code.", "cubic_cell_side_angstrom": 10.898, "positions_angstrom": {"Al": [[9.01, 0.32, 9.96], [9.12, 2.5, 3.05], [7.03, 7.7, 2.91], [0.77, 5.2, 9.72], [0.27, 2.53, 10.37], [9.74, 7.39, 4.09]], "O": [[4.93, 0.95, 8.29], [5.38, 1.07, 3.57], [7.39, 3.61, 1.22], [8.11, 1.4, 2.06], [6.36, 2.07, 5.87], [6.32, 8.06, 4.38], [0.12, 5.47, 7.88], [1.65, 10.47, 1.76], [3.82, 9.58, 8.05], [4.73, 6.85, 9.07], [4.3, 7.62, 5.98], [6.56, 5.53, 10.66], [4.43, 5.28, 4.7], [10.9, 6.21, 3.61], [6.49, 6.41, 6.37], [9.31, 10.08, 0.42], [7.73, 1.48, 10.36], [7.97, 10.43, 4.46], [6.52, 9.04, 6.85], [8.79, 7.97, 2.72], [0.93, 1.98, 1.01], [6.74, 6.06, 2.37], [9.05, 6.34, 5.43], [10.29, 1.27, 3.46], [10.66, 10.52, 7.0], [8.21, 10.31, 8.7], [8.89, 5.75, 1.02], [8.47, 6.25, 8.01], [2.38, 4.15, 3.4], [10.2, 8.04, 7.4], [1.55, 8.81, 6.27], [5.62, 1.68, 0.98], [4.8, 9.71, 10.65], [2.45, 1.09, 7.56], [1.11, 9.18, 8.94], [4.11, 9.43, 2.26], [1.41, 3.42, 9.33], [6.94, 8.01, 9.96], [10.09, 3.76, 2.32], [2.29, 6.2, 9.45], [10.17, 3.99, 10.51], [4.85, 3.51, 2.73], [4.88, 7.37, 0.67], [2.02, 8.55, 3.61], [8.25, 3.15, 4.35], [10.4, 1.3, 9.44], [2.8, 0.74, 10.49], [0.75, 5.46, 0.85], [3.51, 5.38, 7.21], [0.64, 3.06, 5.63], [10.32, 6.85, 9.85], [8.89, 1.7, 6.58], [1.56, 0.04, 4.66], [4.21, 4.29, 9.53], [3.2, 1.56, 2.14], [10.52, 8.97, 4.46], [2.22, 7.98, 1.13], [7.9, 4.17, 6.63], [2.12, 6.24, 5.17], [6.67, 8.95, 1.68], [4.38, 0.22, 5.86], [3.87, 2.64, 4.98]], "Si": [[7.94, 5.78, 6.55], [7.87, 2.73, 5.84], [3.59, 6.19, 5.8], [5.92, 7.88, 5.9], [9.99, 6.69, 8.28], [0.51, 9.17, 7.49], [1.19, 9.4, 4.8], [7.32, 5.2, 1.17], [3.67, 5.58, 8.81], [10.2, 4.73, 1.07], [3.89, 3.95, 3.98], [3.78, 0.15, 7.39], [2.15, 0.94, 1.01], [5.82, 6.9, 10.29], [5.16, 8.96, 1.11], [4.79, 1.93, 2.34], [5.06, 1.47, 5.12], [2.51, 9.16, 2.18], [7.23, 2.02, 0.86]], "Y": [[2.9, 8.52, 9.78], [1.32, 2.0, 3.83], [1.85, 6.24, 2.68], [3.49, 2.33, 9.21], [8.84, 8.05, 0.2], [9.15, 10.4, 2.83], [6.09, 9.95, 8.86], [8.49, 10.33, 6.44], [0.32, 5.14, 5.61], [0.25, 1.69, 7.31]]}}, "density": {"method": "The volume that VASP's r²SCAN+rVV10 gave after the learned potential's quench.", "known_error": "It was 4% from the measured density (root mean square) in 45 oxide glasses and dense films.", "g_per_cm3": 3.31}, "thermal_conductivity": {"method": "Calculated by the harmonic theory of Allen and Feldman, in r²SCAN+rVV10 without spin, by our plane-wave PAW DFT code. That relaxed the cell's atoms again at its volume, to 0.003 eV/Å, and found its force constants by perturbation theory, at 500 eV and Γ. They were interpolated to 4×4×4 wavevectors, with the long-ranged forces of the Born charges. A mode's diffusivity sums its couplings to the others by the heat flux, and we gave that sum's delta function a Gaussian's standard deviation of 1.4 meV, which is four spacings of the lower half of the modes. The modes have Bose–Einstein statistics, and the structure is frozen at every temperature. Anharmonicity, the long free paths of sound waves, any electrons' heat and a film's interfaces are left out.", "known_error": "It usually reads low, and it failed its check on films. For about 55 bulk oxide glasses at room temperature, it gave a median 0.8 of the measured value, and 0.65 to 1.1 for eight in ten. About a quarter of those were measured as diffusivities, which we multiplied by our own heat capacities. For 19 oxide and nitride films the median was 0.8 too, but that range was 0.5 to 1.6, and it predicted the changes between one laboratory's films no better than assuming none. In–Zn and In–Ga–Zn oxides read 0.45 to 0.75, and no oxide of Hf or Zr could be checked. Other temperatures are nearly unchecked, and the cold values can be much lower still, as Si₃N₄'s was at 100 K.", "at_300_k_w_per_m_k": 0.795, "along_x_y_and_z_at_300_k_w_per_m_k": [0.815, 0.812, 0.76], "by_temperature_w_per_m_k": {"100 K": 0.422, "150 K": 0.568, "200 K": 0.668, "250 K": 0.741, "300 K": 0.795, "400 K": 0.869, "500 K": 0.914, "600 K": 0.943}}, "dielectric_response": {"method": "Perturbation theory in r²SCAN+rVV10 by our DFT code, on a shifted 2×2×2 mesh, with the ions' part from the harmonic modes at Γ. One soft mode can dominate that part in a cell.", "known_error": "These weren't themselves checked against measurements. In 356 oxide cells both constants were a median 2% above those of a method in VASP, whose static constant erred by about 25% against measured oxides. That one was 1.6 to 1.8 times too high for five of nine films with much La or Zr, and only 0.4 to 0.6 of the four highest measured constants, those of Nb₂O₅, SrTa₂O₆, LaLuO₃ and a bismuth borate.", "electronic_dielectric_constant": 2.76, "static_dielectric_constant": 8.17, "mean_born_charges_e": {"Al": 2.71, "O": -1.82, "Si": 3.19, "Y": 3.58}}, "run_times": ["r²SCAN+rVV10 relaxation, perturbation theory with a field and Allen–Feldman sums in our DFT code (97 atoms): 396 s on 16 vCPUs (AMD EPYC)."]}